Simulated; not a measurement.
{"material": "amorphous SiO₂/largely crystalline HfO₂ with an oxide layer of 50% Sm and 50% Te", "family": "dipole layers between amorphous silica and largely crystalline hafnia", "design": {"dopant": "Sm", "codopant": "Te", "share": 50}, "added_cations_1e14_per_cm2": {"Sm": 3.63, "Te": 3.63}, "method": "Learned potentials made this structure. NEP89 quenched the two films, and PET-MAD relaxed them, and then, with every mass set to 25 u, melted the middle of the stack at 5000 K, held it at 3200 K for 4.5 ps, cooled it to 1400 K in 9 ps and then to 100 K, and relaxed it. r²SCAN in our DFT code at 500 eV (PAW, Γ point, dipole correction) then relaxed it for up to 12 steps, towards 0.12 eV/Å. Atoms tagged 0 stayed where the potentials put them, and those tagged 2 moved as one body. The undoped stacks' and crystalline oxides' values were calculated beforehand in our DFT code, with the same PAW files. A threshold shift is the vacuum step of a blank, which is the same stack with a layer of HfO₂, less this stack's. The learned potential is poor for open 4f shells, so it melted Y in place of Sm, and only the DFT relaxation tells the two apart. There Sm is trivalent, with its 4f electrons held in the core, so their levels are left out of the gap.", "check_against_measurements": "This method missed its check: for six elements, differences between mean shifts were 0.32 V off, where 0.25 was allowed and predicting no change gives 0.44. That supports a large change's direction, and not its size. The other quantities are unchecked. No measured shift was compared for Sm. No measured shift was compared for Te.", "limits": "There is no silicon channel, gate metal or fixed charge, and the layer was put at the interface by hand. The potentials have no explicit long-range electrostatics. PET-MAD's energies favour large dipoles more than r²SCAN's do, so it probably exaggerates differences between layers. The slab's free faces can set its gap. The melt's height is fixed by an assumed volume for each oxide, which the added thickness mostly repeats.", "note": "This is one small glass. Its step scatters from glass to glass by 0.6 to 1.2 V, depending on the layer, so only the mean of many is a prediction. A state's shares are as our DFT code divides it among the atoms, and another division would give other shares.", "caution": "Some of these results are doubtful; see the notes after them.", "zero_of_the_shifts": "The blank only adds HfO₂ to HfO₂, which should shift nothing, yet its vacuum step lies 0.26 ± 0.05 V from that of the stack with no layer, for an unknown cause. So the zero of these shifts is unsure by about that much, and those from the blank were mostly more negative than the measured ones.", "threshold_shift_of_all_cells_V": {"mean": -0.492, "standard_error": 0.078, "cells": 128, "mean_from_the_stack_with_no_layer": -0.228}, "r2SCAN": {"vacuum_step_hafnia_less_silica_eV": -1.352, "slab_gap_eV": 4.103, "highest_filled_state_shares": {"Si": 0.03, "O": 0.93, "Hf": 0.0, "Te": 0.02, "Sm": 0.02}, "lowest_empty_state_shares": {"Si": 0.01, "O": 0.45, "Hf": 0.06, "Te": 0.45, "Sm": 0.03}, "threshold_shift_V": -0.275, "largest_force_left_eV_per_angstrom": 0.119, "dopants": {"Sm": {"effective_coordination_number": 6.39, "oxygen_bond_angstrom": 2.373, "share_of_its_oxygens_on_Si": 0.3, "share_of_its_oxygens_on_Hf": 0.55}, "Te": {"effective_coordination_number": 3.16, "oxygen_bond_angstrom": 1.912, "share_of_its_oxygens_on_Si": 0.36, "share_of_its_oxygens_on_Hf": 0.43}}, "Si_O_Si_bridges": 42, "oxygens_on_one_Si": 12, "O_O_bonds": 0}, "structure_from_the_learned_potentials": {"cell_angstrom": [10.5, 10.5, 30.0], "elements": "Si Si O O Si O O Si O Si Si Si O O O O Si Si O O O O Si O O O O O Si O Si O O O O O Si O Si O Si O O O O O O O O O Si O Si Si Si Si O Si O O O O O Si Si O O O O O O Si O O O O O O Hf O O O O O Hf O O Hf O Hf O O Hf O O O Hf Hf O Hf Hf O O Hf O O O O Hf Hf O Hf Hf Hf O O O O Hf O O O O O O O Hf O Hf Hf O O Hf O O O O Hf Hf Hf O Hf O O Te O O O O Sm O O Sm Sm O Te O Sm O Te O O O Te O O", "tags": "1001111011100101110100101010010110101001110001111110100011100001001110101122122121122222211111211212222112122221212111122211111121222121212111221111111111111111111111", "positions_angstrom": [[3.828, 5.994, 13.593], [10.06, 7.42, 6.457], [2.42, 7.739, 7.596], [3.338, 8.038, 9.955], [7.949, 9.638, 17.239], [0.787, 3.422, 9.679], [7.744, 5.906, 10.204], [6.4, 3.985, 7.004], [5.104, 10.447, 10.559], [4.349, 2.409, 13.568], [8.336, 0.062, 12.434], [7.18, 6.887, 6.151], [9.618, 8.591, 7.509], [2.535, 0.699, 10.77], [2.889, 2.609, 8.52], [0.593, 9.63, 9.779], [10.375, 3.997, 10.875], [7.585, 4.318, 9.845], [6.654, 5.325, 6.061], [10.314, 5.639, 10.722], [2.307, 5.9, 5.8], [6.117, 7.909, 5.42], [4.924, 4.219, 11.404], [0.992, 3.598, 6.994], [4.107, 4.61, 10.084], [8.722, 7.001, 5.591], [9.279, 8.024, 10.717], [6.251, 1.048, 8.568], [8.091, 9.01, 7.874], [5.679, 2.953, 14.258], [3.432, 8.661, 8.446], [3.088, 2.679, 14.633], [9.881, 10.155, 12.061], [0.709, 1.144, 8.441], [6.358, 3.779, 10.788], [4.889, 4.062, 7.573], [8.99, 6.486, 11.04], [2.571, 5.163, 8.274], [4.986, 8.916, 6.045], [1.187, 8.154, 11.765], [1.687, 0.243, 9.42], [7.491, 8.064, 17.47], [0.806, 8.001, 5.553], [0.138, 6.085, 7.218], [6.625, 2.439, 6.422], [4.587, 4.174, 16.716], [7.491, 0.641, 11.175], [8.57, 6.416, 12.647], [0.341, 3.702, 12.361], [8.86, 3.512, 10.417], [2.792, 8.014, 11.492], [2.778, 10.134, 8.438], [10.493, 9.006, 11.098], [1.266, 2.675, 8.329], [3.678, 4.028, 8.64], [6.469, 0.862, 6.943], [3.205, 6.713, 12.295], [3.873, 0.169, 11.615], [8.418, 1.249, 13.504], [7.447, 4.266, 8.203], [7.717, 10.283, 6.887], [4.834, 8.659, 7.652], [3.55, 8.438, 5.359], [6.58, 0.154, 9.909], [1.484, 5.181, 7.048], [7.299, 7.582, 7.637], [2.553, 5.405, 14.411], [7.515, 9.449, 9.329], [10.079, 6.118, 15.513], [5.354, 0.035, 6.018], [3.492, 9.239, 12.239], [2.321, 7.546, 5.981], [2.497, 7.808, 20.958], [5.714, 9.502, 19.21], [3.654, 4.331, 24.59], [6.099, 7.825, 24.638], [1.057, 0.126, 17.267], [6.419, 6.073, 22.826], [7.536, 0.825, 23.106], [2.238, 6.058, 18.984], [3.698, 6.07, 22.63], [10.447, 2.33, 15.306], [5.003, 7.657, 20.783], [8.953, 9.573, 22.629], [7.536, 4.324, 23.112], [8.907, 7.825, 24.587], [3.653, 0.826, 24.581], [2.287, 7.822, 23.108], [6.094, 0.82, 24.631], [1.142, 4.211, 19.247], [7.433, 4.909, 16.666], [0.454, 9.906, 20.009], [9.134, 9.384, 20.545], [8.448, 10.027, 18.777], [8.9, 0.827, 24.582], [4.882, 6.367, 18.498], [1.437, 8.04, 19.208], [10.201, 6.073, 24.215], [10.255, 7.565, 20.355], [2.287, 4.324, 23.112], [4.952, 9.571, 24.209], [6.418, 2.575, 22.824], [1.173, 9.574, 22.828], [8.821, 6.3, 17.062], [2.606, 0.914, 20.944], [6.098, 4.32, 24.641], [10.331, 4.354, 20.785], [8.946, 2.578, 22.63], [4.95, 6.072, 24.217], [2.284, 0.825, 23.11], [3.697, 2.581, 22.631], [9.063, 5.917, 20.454], [7.539, 7.823, 23.111], [4.024, 2.575, 20.464], [1.168, 6.072, 22.82], [2.847, 9.604, 19.064], [8.048, 0.802, 20.928], [7.75, 7.846, 20.877], [8.974, 2.702, 20.519], [8.905, 4.331, 24.587], [3.7, 9.571, 22.625], [1.167, 2.574, 22.82], [5.194, 0.884, 20.779], [4.981, 4.385, 20.355], [2.482, 4.305, 20.923], [0.126, 2.277, 19.371], [1.546, 0.808, 19.146], [7.578, 7.066, 15.043], [10.2, 9.572, 24.217], [3.773, 6.021, 20.446], [0.849, 7.821, 24.637], [0.843, 0.825, 24.639], [4.949, 2.573, 24.216], [7.639, 6.025, 19.016], [0.848, 4.321, 24.638], [7.792, 4.303, 21.022], [3.656, 7.824, 24.58], [4.149, 9.593, 20.583], [10.198, 2.574, 24.214], [6.331, 7.597, 19.222], [10.285, 8.081, 17.734], [6.598, 0.898, 19.109], [6.423, 9.572, 22.818], [8.946, 6.075, 22.629], [8.848, 7.828, 13.968], [10.044, 5.357, 18.479], [2.613, 2.649, 18.912], [7.77, 2.601, 18.937], [8.53, 3.878, 14.304], [6.571, 4.964, 14.649], [1.912, 4.104, 16.836], [4.325, 0.89, 12.998], [6.259, 4.234, 18.452], [0.525, 4.315, 14.422], [5.104, 5.261, 12.69], [8.599, 2.189, 15.15], [5.172, 2.273, 18.695], [3.29, 6.124, 16.637], [7.697, 9.175, 13.08], [0.642, 9.051, 16.311], [2.177, 7.994, 17.058], [4.008, 3.117, 12.128], [4.726, 6.494, 14.852], [3.297, 2.78, 16.607], [9.062, 9.715, 16.04], [6.82, 0.284, 17.123]]}, "structure_after_r2SCAN": {"cell_angstrom": [10.5, 10.5, 30.0], "elements": "Si Si O O Si O O Si O Si Si Si O O O O Si Si O O O O Si O O O O O Si O Si O O O O O Si O Si O Si O O O O O O O O O Si O Si Si Si Si O Si O O O O O Si Si O O O O O O Si O O O O O O Hf O O O O O Hf O O Hf O Hf O O Hf O O O Hf Hf O Hf Hf O O Hf O O O O Hf Hf O Hf Hf Hf O O O O Hf O O O O O O O Hf O Hf Hf O O Hf O O O O Hf Hf Hf O Hf O O Te O O O O Sm O O Sm Sm O Te O Sm O Te O O O Te O O", "tags": "1001111011100101110100101010010110101001110001111110100011100001001110101122122121122222211111211212222112122221212111122211111121222121212111221111111111111111111111", "positions_angstrom": [[3.954, 5.853, 13.453], [10.06, 7.42, 6.457], [2.42, 7.739, 7.596], [3.342, 7.996, 9.935], [8.085, 9.213, 17.038], [0.752, 3.483, 9.609], [7.695, 5.7, 10.267], [6.4, 3.985, 7.004], [5.038, 10.265, 10.423], [4.441, 2.281, 13.43], [8.285, -0.056, 12.386], [7.18, 6.887, 6.151], [9.618, 8.591, 7.509], [2.497, 0.629, 10.757], [2.889, 2.609, 8.52], [0.574, 9.54, 9.698], [10.347, 3.77, 10.908], [7.583, 4.14, 9.826], [6.654, 5.325, 6.061], [10.219, 5.406, 11.054], [2.307, 5.9, 5.8], [6.117, 7.909, 5.42], [4.945, 4.075, 11.302], [0.992, 3.598, 6.994], [4.127, 4.617, 10.055], [8.722, 7.001, 5.591], [9.287, 7.788, 10.61], [6.251, 1.048, 8.568], [8.091, 9.01, 7.874], [5.778, 2.885, 14.042], [3.432, 8.661, 8.446], [3.174, 2.371, 14.5], [9.773, 9.971, 11.9], [0.709, 1.144, 8.441], [6.326, 3.515, 10.668], [4.889, 4.062, 7.573], [8.902, 6.315, 11.12], [2.571, 5.163, 8.274], [4.986, 8.916, 6.045], [1.16, 8.024, 11.67], [1.647, 0.195, 9.402], [7.664, 7.664, 17.397], [0.806, 8.001, 5.553], [0.138, 6.085, 7.218], [6.625, 2.439, 6.422], [4.691, 3.675, 16.617], [7.354, 0.578, 11.221], [8.327, 6.402, 12.657], [0.438, 3.207, 12.255], [8.847, 3.306, 10.376], [2.774, 7.93, 11.457], [2.778, 10.134, 8.438], [10.453, 8.836, 10.972], [1.266, 2.675, 8.329], [3.678, 4.028, 8.64], [6.469, 0.862, 6.943], [3.219, 6.648, 12.271], [3.861, 0.056, 11.528], [8.562, 1.017, 13.522], [7.447, 4.266, 8.203], [7.717, 10.283, 6.887], [4.834, 8.659, 7.652], [3.55, 8.438, 5.359], [6.536, 0.101, 9.887], [1.484, 5.181, 7.048], [7.299, 7.582, 7.637], [2.783, 5.082, 14.253], [7.55, 9.448, 9.337], [10.288, 5.817, 15.379], [5.354, 0.035, 6.018], [3.415, 9.178, 12.229], [2.321, 7.546, 5.981], [2.658, 7.328, 20.747], [5.875, 9.032, 19.012], [3.832, 3.841, 24.362], [6.277, 7.336, 24.409], [1.246, -0.303, 17.036], [6.597, 5.584, 22.597], [7.714, 0.336, 22.877], [2.411, 5.604, 18.779], [3.876, 5.58, 22.401], [10.347, 2.104, 15.451], [5.162, 7.193, 20.612], [9.13, 9.083, 22.4], [7.714, 3.835, 22.883], [9.084, 7.336, 24.358], [3.831, 0.336, 24.352], [2.465, 7.333, 22.879], [6.272, 0.331, 24.402], [1.307, 3.744, 19.006], [7.636, 4.582, 16.36], [0.617, 9.451, 19.823], [9.29, 8.929, 20.312], [8.658, 9.66, 18.531], [9.078, 0.338, 24.354], [5.07, 5.901, 18.342], [1.596, 7.57, 19.034], [10.378, 5.583, 23.986], [10.401, 7.114, 20.128], [2.465, 3.835, 22.883], [5.13, 9.082, 23.981], [6.596, 2.086, 22.595], [1.35, 9.084, 22.599], [9.006, 5.95, 16.88], [2.78, 0.44, 20.719], [6.276, 3.831, 24.413], [10.503, 3.876, 20.55], [9.124, 2.089, 22.401], [5.128, 5.582, 23.989], [2.462, 0.336, 22.882], [3.875, 2.092, 22.402], [9.249, 5.436, 20.233], [7.717, 7.333, 22.883], [4.2, 2.095, 20.253], [1.346, 5.583, 22.592], [3.008, 9.135, 18.864], [8.209, 0.317, 20.712], [7.918, 7.39, 20.67], [9.155, 2.22, 20.291], [9.082, 3.841, 24.359], [3.878, 9.081, 22.396], [1.345, 2.084, 22.592], [5.376, 0.41, 20.6], [5.147, 3.9, 20.169], [2.648, 3.821, 20.688], [0.31, 1.808, 19.162], [1.705, 0.334, 18.937], [7.776, 6.962, 15.068], [10.377, 9.083, 23.988], [3.95, 5.539, 20.238], [1.027, 7.332, 24.409], [1.021, 0.336, 24.41], [5.127, 2.084, 23.988], [7.835, 5.583, 18.805], [1.025, 3.832, 24.409], [7.968, 3.817, 20.776], [3.834, 7.334, 24.351], [4.32, 9.13, 20.371], [10.376, 2.084, 23.986], [6.505, 7.133, 19.074], [10.442, 7.719, 17.536], [6.764, 0.42, 18.915], [6.601, 9.082, 22.589], [9.124, 5.586, 22.4], [8.884, 7.858, 13.93], [10.234, 4.939, 18.274], [2.791, 2.168, 18.678], [7.974, 2.091, 18.703], [8.718, 3.638, 13.999], [6.889, 4.964, 14.207], [2.035, 3.634, 16.689], [4.501, 0.783, 12.818], [6.461, 3.769, 18.204], [0.717, 3.947, 14.334], [5.187, 5.188, 12.478], [8.542, 2.105, 15.07], [5.326, 1.761, 18.495], [3.516, 5.71, 16.484], [7.639, 9.08, 13.086], [0.873, 8.599, 16.123], [2.334, 7.6, 16.893], [3.985, 3.034, 12.044], [4.875, 6.368, 14.681], [3.418, 2.314, 16.465], [9.139, 9.22, 15.769], [6.939, -0.169, 16.909]]}, "notes_on_the_results": {"known_limit": "Where our DFT code holds a lanthanide's 4f shell in the core, it uses pslibrary's PAW files with an added f projector. That projector was set by agreement with VASP, so a repeat in VASP isn't wholly independent. "}, "run_times": ["melt and quench of 2 cells with the learned potential PET-MAD, 64 runs (166 atoms): 2,149 to 7,914 s each on 4 vCPUs (AMD EPYC, Intel Xeon).", "r²SCAN relaxation in our DFT code, 128 runs (166 atoms): 129 to 959 s each on 16 vCPUs (AMD EPYC, Intel Xeon).", "HSE06 single point in our DFT code, 4 runs (166 atoms): 522 to 1,186 s each on 16 vCPUs (AMD EPYC, Intel Xeon)."]}